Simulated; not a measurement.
{"conductor": "Ti (hcp)", "space_group": "P6_3/mmc (194)", "shape": "a free-standing (0001) film", "atoms_in_the_bare_cut's_repeat": "Ti10", "nominal_thickness_nm_at_r²SCAN's_lattice": 2.32, "series": ["The (0001) films of Ti (hcp)"], "about": "The ballistic conductance counts the channels that are open along the current, with the atoms at rest. It's the most that this perfect periodic structure could pass, with ideal contacts, and isn't a resistivity: a real line conducts far less once it's longer than a mean free path, and roughness can scatter its surface's states most.", "method": "Plane-wave PAW DFT in VASP, in r²SCAN, PBEsol and RPBE, at 450 eV, with the datasets Ti_pv, about 15 Å of vacuum and no dipole correction. The structure is r²SCAN's, and in PBEsol and RPBE it's scaled evenly to that method's own bulk volume, without being relaxed again. The self-consistent run, which gives the work function, has a Gaussian smearing of 0.06 eV, and k-points that span 60 Å or more. In its fixed potential we took the bands and their slopes at 978 k-points in r²SCAN, on a mesh that is 3 times as fine near the Fermi level. Our own script then continued each level linearly across its cell of that mesh, found the chemical potential at 300 K, and averaged the number of open channels over the electrons' energies. The bulk's values are calculated likewise, along the same direction. The nominal thickness is that of a layer that holds the conductor's atoms at the bulk's mean volume for an atom. The excess energy is at 0 K, over as much of the bulk crystal as its atoms make. 1 fΩ m² is 10⁻¹⁵ Ω m², and one quantum is 77.5 µS.", "structure_found_by": "It's a flat cut through the crystal. It keeps r²SCAN's bulk lattice along its plane, in the shortest repeat. PBEsol relaxed all its atoms, both as cut and from a shaken start with no symmetry. The shaken one ended no lower, to within 5 meV, so r²SCAN then relaxed the other. Longer repeats and other packings weren't searched, so it needn't be the lowest form, and a real film might reconstruct or break up. r²SCAN's relaxation has 0.1 eV of smearing, and k-points that span 40 Å or more. With those it also tried a start with parallel moments and one with mixed signs. The cell is 0.203 eV lower with moments, so it was relaxed again with them, and the other methods start from those. Each method's final run also started from larger moments, whose state is taken, with no further relaxation, if it's over 3 meV lower. Another magnetic order may be lower still.", "tests": "Our sums gave free electrons' exact conductance within 1% in one, two and three dimensions, but they can miscount at a node or a small gap, usually upwards, unless the mesh there is very fine. Several metals' bulk conductances are within about 1% of those that a second code, our DFT code, gave by another method, and CoSi's and CuAl2's within 3%. A finer mesh moved most tested bulks' by at most about 1%. In seven films, of Cu, Ru, Mo, NiAl, MoP, CoSi and NbAs, a cutoff of 600 eV, 5 Å more vacuum, denser k-points or a finer mesh for the bands moved r²SCAN's conductance by at most 1.1%, its excess energy by 0.4% and its work function by 0.03 eV (0.7%). ", "lab_check": "The conductance hasn't been checked against measurements. The work functions missed our check, on 24 clean faces of ten elements, in films of 1.5 nm or more, against Derry, Kern and Worth's recommended values (as arXiv:1902.07811 quotes them). On average r²SCAN's were 0.28 eV (5.9%) off, PBEsol's 0.20 eV (4.2%) and RPBE's 0.41 eV (8.7%), mostly too low, where our mark was 5%. Their changes between faces were 38 to 43% off, against a mark of 35%, though about 89% had the right sign.", "doubts": ["Some of these results are doubtful; see the notes after them."], "results": {"r²SCAN": {"ballistic_conductance_along": {"[11-20]": {"in_quanta_of_2e2_over_h_per_nm_of_width": 17.2, "per_area_of_the_cross_section_per_fOhm_m2": 0.576, "the_bulk's_per_fOhm_m2": 0.612, "over_the_bulk's": 0.941, "quanta_with_the_chemical_potential_shifted_by_eV": {"-0.2": 15.0, "-0.1": 15.2, "+0.1": 19.9, "+0.2": 25.8}, "percent_in_the_up_spin": 56, "conductivity_over_the_bulk's_if_all_states_had_one_lifetime": 0.846}, "[1-100]": {"in_quanta_of_2e2_over_h_per_nm_of_width": 16.9, "per_area_of_the_cross_section_per_fOhm_m2": 0.565, "the_bulk's_per_fOhm_m2": 0.595, "over_the_bulk's": 0.951, "quanta_with_the_chemical_potential_shifted_by_eV": {"-0.2": 14.8, "-0.1": 15.0, "+0.1": 19.4, "+0.2": 24.9}, "percent_in_the_up_spin": 56, "conductivity_over_the_bulk's_if_all_states_had_one_lifetime": 0.846}}, "density_of_states_at_the_chemical_potential_per_eV_and_atom_of_the_conductor": 0.818, "the_bulk's_density_of_states": 0.801, "work_function_eV": 3.99, "excess_energy_eV_per_atom": 0.185, "excess_energy_per_nominal_surface_J_m2": 1.98, "moments_in_the_atoms'_spheres_muB": {"least": -0.27, "most": 0.91, "sum": 1.4}}, "PBEsol": {"lengths_scaled_by": 0.9885, "ballistic_conductance_along": {"[11-20]": {"in_quanta_of_2e2_over_h_per_nm_of_width": 23.5, "per_area_of_the_cross_section_per_fOhm_m2": 0.794, "the_bulk's_per_fOhm_m2": 0.653, "over_the_bulk's": 1.22, "quanta_with_the_chemical_potential_shifted_by_eV": {"-0.2": 21.7, "-0.1": 22.6, "+0.1": 26.0, "+0.2": 30.6}, "percent_in_the_up_spin": 49, "conductivity_over_the_bulk's_if_all_states_had_one_lifetime": 1.0}, "[1-100]": {"in_quanta_of_2e2_over_h_per_nm_of_width": 23.0, "per_area_of_the_cross_section_per_fOhm_m2": 0.778, "the_bulk's_per_fOhm_m2": 0.63, "over_the_bulk's": 1.23, "quanta_with_the_chemical_potential_shifted_by_eV": {"-0.2": 21.3, "-0.1": 22.1, "+0.1": 25.5, "+0.2": 29.9}, "percent_in_the_up_spin": 50, "conductivity_over_the_bulk's_if_all_states_had_one_lifetime": 1.0}}, "density_of_states_at_the_chemical_potential_per_eV_and_atom_of_the_conductor": 1.2, "the_bulk's_density_of_states": 0.924, "work_function_eV": 4.52, "excess_energy_eV_per_atom": 0.198, "excess_energy_per_nominal_surface_J_m2": 2.17, "moments_in_the_atoms'_spheres_muB": {"least": -0.02, "most": 0.12, "sum": 0.2}}, "RPBE": {"lengths_scaled_by": 1.0106, "ballistic_conductance_along": {"[11-20]": {"in_quanta_of_2e2_over_h_per_nm_of_width": 18.3, "per_area_of_the_cross_section_per_fOhm_m2": 0.606, "the_bulk's_per_fOhm_m2": 0.62, "over_the_bulk's": 0.978, "quanta_with_the_chemical_potential_shifted_by_eV": {"-0.2": 17.7, "-0.1": 16.4, "+0.1": 22.8, "+0.2": 30.2}, "percent_in_the_up_spin": 51, "conductivity_over_the_bulk's_if_all_states_had_one_lifetime": 0.847}, "[1-100]": {"in_quanta_of_2e2_over_h_per_nm_of_width": 18.1, "per_area_of_the_cross_section_per_fOhm_m2": 0.598, "the_bulk's_per_fOhm_m2": 0.601, "over_the_bulk's": 0.994, "quanta_with_the_chemical_potential_shifted_by_eV": {"-0.2": 17.3, "-0.1": 16.2, "+0.1": 22.3, "+0.2": 29.2}, "percent_in_the_up_spin": 51, "conductivity_over_the_bulk's_if_all_states_had_one_lifetime": 0.847}}, "density_of_states_at_the_chemical_potential_per_eV_and_atom_of_the_conductor": 1.07, "the_bulk's_density_of_states": 0.956, "work_function_eV": 3.98, "excess_energy_eV_per_atom": 0.171, "excess_energy_per_nominal_surface_J_m2": 1.79, "moments_in_the_atoms'_spheres_muB": {"least": -0.14, "most": 0.71, "sum": 1.2}}}, "agreement_on_the_conductance_per_area": {"[11-20]": {"range_across_methods_as_percent_of_their_mean": 33, "it_is": "above the bulk's in some methods, and below it in others"}, "[1-100]": {"range_across_methods_as_percent_of_their_mean": 33, "it_is": "above the bulk's in some methods, and below it in others"}}, "inside_the_film": {"about": "In r²SCAN. The shares of the conductance along [11-20] weigh each state by its projections on the atoms' spheres, which favour d orbitals.", "layers": 10, "spacings_of_the_top_layers_in_the_bulk_and_here_A": [[2.319, 2.199], [2.319, 2.405], [2.319, 2.289]], "percent_of_the_conductance_by_layer_from_the_top": [["Ti", 9.7], ["Ti", 9.2], ["Ti", 10.4], ["Ti", 9.7], ["Ti", 10.9], ["Ti", 10.9], ["Ti", 9.7], ["Ti", 10.4], ["Ti", 9.2], ["Ti", 9.7]]}, "structure_in_r²SCAN": {"repeat_A": [[2.9357, 0.0, 0.0], [1.4679, 2.5424, 0.0]], "currents'_directions": {"[11-20]": [1.0, 0.0, 0.0], "[1-100]": [0.0, -1.0, 0.0]}, "atoms_A": [["Ti", 2.936, 1.695, 7.581], ["Ti", 1.468, 0.847, 9.781], ["Ti", 2.936, 1.695, 12.185], ["Ti", 1.468, 0.847, 14.475], ["Ti", 2.936, 1.695, 16.793], ["Ti", 1.468, 0.847, 19.107], ["Ti", 2.936, 1.695, 21.425], ["Ti", 1.468, 0.847, 23.715], ["Ti", 2.936, 1.695, 26.119], ["Ti", 1.468, 0.847, 28.319]], "their_moments_muB": [0.9, -0.27, 0.08, -0.03, 0.01, 0.01, -0.03, 0.08, -0.27, 0.9]}, "notes_on_the_results": {"doubts": ["It has moments in r²SCAN, unlike the bulk in these runs. r²SCAN tends to overestimate a metal's moments, so they may be too large or spurious.", "The methods differ by over half on the largest moment, which is part of their spread."]}, "run_times": ["r²SCAN relaxation of a bulk crystal, in VASP, 2 runs (2 atoms): 20 to 37 s each on 16 vCPUs (Intel Xeon).", "r²SCAN bands of a bulk crystal, in VASP (2 atoms): 178 s on 16 vCPUs (AMD EPYC).", "PBEsol relaxation of a bulk crystal, in VASP, 2 runs (2 atoms): 11 to 24 s each on 16 vCPUs (AMD EPYC, Intel Xeon).", "PBEsol bands of a bulk crystal, in VASP (2 atoms): 70 s on 16 vCPUs (AMD EPYC).", "RPBE relaxation of a bulk crystal, in VASP, 2 runs (2 atoms): 8 to 22 s each on 16 vCPUs (AMD EPYC, Intel Xeon).", "RPBE bands of a bulk crystal, in VASP (2 atoms): 111 s on 16 vCPUs (Intel Xeon).", "PBEsol relaxation of a film, in VASP, 2 runs (10 atoms): 393 to 745 s each on 16 vCPUs (AMD EPYC, Intel Xeon).", "r²SCAN relaxation of a film, in VASP, 2 runs (10 atoms): 663 to 1,161 s each on 16 vCPUs (AMD EPYC).", "r²SCAN single point of a film, in VASP, 3 runs (10 atoms): 532 to 748 s each on 16 vCPUs (AMD EPYC, Intel Xeon).", "r²SCAN bands of a film, in VASP (10 atoms): 8,401 s on 16 vCPUs (AMD EPYC).", "r²SCAN single point of a bulk crystal, in VASP (2 atoms): 41 s on 16 vCPUs (AMD EPYC).", "PBEsol bands of a film, in VASP (10 atoms): 2,226 s on 16 vCPUs (AMD EPYC).", "PBEsol single point of a film, in VASP (10 atoms): 1,088 s on 16 vCPUs (Intel Xeon).", "PBEsol single point of a bulk crystal, in VASP (2 atoms): 23 s on 16 vCPUs (AMD EPYC).", "RPBE bands of a film, in VASP (10 atoms): 9,769 s on 16 vCPUs (AMD EPYC).", "RPBE single point of a film, in VASP (10 atoms): 401 s on 16 vCPUs (AMD EPYC).", "RPBE single point of a bulk crystal, in VASP (2 atoms): 43 s on 16 vCPUs (Intel Xeon)."]}